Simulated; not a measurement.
{"formula": "RbCaBr2F", "space_group": "P4/mmm", "property": "spin–orbit splittings at the band edges", "method": {"name": "r²SCAN with spin–orbit coupling", "program": "dft", "known_error": "In our tests on 11 semiconductors with no atom heavier than tellurium, r²SCAN's split-off energies were typically 5% under the measured ones (in Carrier and Wei, arXiv:cond-mat/0403409), while its gaps are usually too narrow, and its spin splittings have had only one test against measurement (Sakano et al., arXiv:1205.3005)."}, "notes": ["The bands, and so the gap, were made self-consistent with spin–orbit coupling, with no atom moved.", "The crystal has an inversion, which with time reversal keeps every level twofold, so no band's spins are split.", "The remaining notes are on the crystal's structure and ground state.", "The gap of a halide in r²SCAN+rVV10 is typically 25 to 35% too narrow, by our tests."], "structure": {"cell": {"a": 5.777, "c": 4.317}, "sites": [["Rb", "1a", 0, 0, 0], ["Ca", "1d", 0.5, 0.5, 0.5], ["Br", "2e", 0, 0.5, 0.5], ["F", "1c", 0.5, 0.5, 0]], "relaxed_in": "r²SCAN+rVV10", "starting_structure": "a calculated one from the Alexandria database"}, "values": {"r²SCAN_gap_without_the_coupling_eV": 5.35, "r²SCAN_gap_with_the_coupling_eV": 5.32, "valence_top_at": "Γ", "conduction_bottom_at": "Γ", "valence_spin_splitting_meV": 0, "valence_spin_splitting_coefficient_α_eV_Å": 0, "conduction_spin_splitting_meV": 0, "conduction_spin_splitting_coefficient_α_eV_Å": 0}, "ground_state": {"method": "r²SCAN+rVV10", "program": "dft", "energy_above_hull_meV_per_atom": 73, "magnetic_order": "none"}, "notes_on_the_results": {"notes": ["Without the coupling, neither edge is a threefold level that lies clear of the other bands, so no split-off energy is given."]}, "run_times": {"this_property": ["r²SCAN single point, 2 runs (5 atoms): 4 s (72 k-points) and 6 s (250 k-points) on 4 vCPUs (Intel Xeon).", "r²SCAN single point with band energies, 2 runs (5 atoms, 72 k-points): 7 s (bands at 3 k-points) and 11 s (bands at 66 k-points) on 4 vCPUs (Intel Xeon).", "r²SCAN+SOC single point with band energies (5 atoms, 72 k-points, with a search for the band edges over many further k-points): 4 s on 16 vCPUs (Intel Xeon).", "Together these used 2.9 vCPU-minutes."]}}